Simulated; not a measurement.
{"formula": "Sr3Ce2UP6", "space_group": "C2/m", "property": "orbital make-up of the electronic states", "method": {"name": "r²SCAN+rVV10, with Löwdin's projections of the states", "program": "our DFT code", "known_error": "In our tests on 61 crystals, our DFT code and VASP agreed within 0.05 eV on a centre and 1 point on a share nine times in ten, but another choice of orbitals often changes a share by 10 to 60% of itself, and typically moves a centre by 0.1 eV, or by 0.3 for an early metal's d and 0.7 for a metal's p."}, "notes": ["Our DFT code projects the states on free atoms' orbitals, made orthogonal by Löwdin's method, and our own script averages over energy, so counts and shares are approximate.", "A shell's centre is the mean energy of the middle 80% of its filled states, over all its element's atoms, and its marks are the means around their 10% and 90% points. Its count includes its share of the bonds, so a formally empty shell has one too.", "Energies are from the Fermi level, and states are counted down to −12 eV, or −17 for Ce 5d, U 6d and P 3p. A shell may have gaps between its marks, so its centre is a mean and needn't be a level. Weight in a distant band can pull a mark far out, and the centre too.", "In reality the 5f states of U are much changed by spin–orbit coupling and by correlation, which are left out, so their figures are only a rough guide.", "Densities of states are of both spins, and are converged to about 5%, except beside narrow peaks and in dips. Those at the Fermi level are averaged over about 0.1 eV, so beside a steep edge they take in its tail.", "Most metals' empty p shells aren't projected on, so their neighbours' counts and shares take in part of that weight.", "The empty d shell of Sr is projected on for the shares, and not for the counts.", "The d shells of Sr, Ce and U are wide enough to take in part of the neighbours' states, so their weight in the filled states and at the Fermi level can be too high.", "These states are calculated without spin–orbit coupling, which would split Ce 4f.", "The remaining notes are on the crystal's structure and ground state.", "r²SCAN leaves the 4f electron of trivalent Ce at the Fermi level, which can make an insulator a metal. A partly filled 4f shell has several states in r²SCAN, and a calculation can end in one that is up to 0.1 eV per atom above the lowest.", "A partly filled 5f shell has several states in r²SCAN, and a calculation can end in one that is up to 0.1 eV per atom above the lowest, with another gap and another ranking of the magnetic orders. In our tests, r²SCAN's volumes for metals with moments on uranium ran from 4% too small to 7% too large.", "r²SCAN+rVV10 can give a metal moments that are too large, or that the real one lacks, and can choose the wrong order."], "caution": "The crystal's structure or ground state is in some doubt; see the notes after the results.", "values": {"filled_shells": {"Ce 5d": {"electrons_per_atom": 2.1, "centre_eV": null, "lower_mark_eV": null, "upper_mark_eV": -1.4}, "Ce 4f": {"electrons_per_atom": 1.0, "centre_eV": -0.57, "lower_mark_eV": -1.8, "upper_mark_eV": 0.0}, "U 6d": {"electrons_per_atom": 2.8, "centre_eV": null, "lower_mark_eV": null, "upper_mark_eV": -1.6}, "U 5f": {"electrons_per_atom": 2.7, "centre_eV": -1.01, "lower_mark_eV": -1.9, "upper_mark_eV": -0.6}, "P 3p": {"electrons_per_atom": 4.1, "centre_eV": -1.82, "lower_mark_eV": -2.9, "upper_mark_eV": -1.0}}, "states_at_the_fermi_level_per_eV_per_atom": 0.89, "mean_states_per_eV_per_atom_in_ranges_from_the_fermi_level": {"−1.5 to 0 eV": 0.75, "−0.3 to 0 eV": 0.28, "0 to 0.3 eV": 0.28, "0 to 1.5 eV": 1.84}, "shares_at_the_fermi_level_percent": {"Ce 4f": 98, "Sr 4d": 1, "P 3p": 1, "U 5f": 1}, "states_at_the_fermi_level_per_eV_per_atom_of_its_element": {"Sr 4d": 0.024, "Ce 5d": 0.019, "Ce 4f": 5.18, "U 6d": 0.015, "U 5f": 0.055, "P 3p": 0.01}}, "structure": {"cell": {"a": 7.269, "b": 12.589, "c": 7.336, "beta": 109.32}, "sites": [["Sr", "2a", 0, 0, 0], ["Sr", "4g", 0, 0.3313, 0], ["Ce", "4h", 0, 0.1663, 0.5], ["U", "2d", 0, 0.5, 0.5], ["P", "4i", 0.2532, 0, 0.7174], ["P", "8j", 0.2327, 0.3399, 0.7184]], "relaxed_in": "r²SCAN+rVV10", "starting_structure": "a calculated one from the Alexandria database"}, "ground_state": {"method": "r²SCAN+rVV10", "program": "our DFT code", "energy_above_hull_meV_per_atom": 0, "magnetic_order": "antiferromagnetic", "kind_of_order_is_decided_in_this_method": false}, "notes_on_the_results": {"notes": ["Part of Ce 5d lies far down, among the s bands, which pull its lower mark down to −9.2 eV, and can pull its centre too, which comes out at −2.83 eV, so neither is given as a value.", "Part of U 6d lies far down, among the s bands, which pull its lower mark down to −9.4 eV, and can pull its centre too, which comes out at −3.40 eV, so neither is given as a value.", "Within 1.5 eV of the Fermi level the density of states, per eV and atom and averaged over about 0.1 eV, is highest (4.78) at +1.20 eV. It stays above half of that from +0.98 to +1.38 eV. Unaveraged, it is under 0.002, as in a gap or a very light band, from about −0.62 to −0.07 eV.", "The remaining notes are on the crystal's structure and ground state.", "The ground state's moments on uranium are the spins alone, without the orbital moments that spin–orbit coupling brings. The real moments on uranium, and their order, may be quite different, and in many such metals they vanish.", "The ground state's Fermi level lies less than 0.1 eV above a gap of about 0.6 eV, with 2 electrons between them for every 24 atoms, and less than 0.1 eV below a gap of about 0.3 eV, with 2 holes between them for every 24 atoms. DFT can miss strong correlation in the 5f bands of uranium, so the real states at the Fermi level may be quite different."]}, "run_times": {"this_property": ["Our DFT code, r²SCAN+rVV10 single point with density of states, 2 runs (24 atoms, 108 k-points, 605-point k-mesh for the density of states, spin-polarised): 7.0 min each on 16 vCPUs (Intel Xeon).", "Of these, the runs added for the analysis of the shells (methods run: r²SCAN+rVV10) used 1.9 vCPU-hours.", "Of these, the runs added for the analysis of the Fermi level (methods run: r²SCAN+rVV10) used 1.9 vCPU-hours.", "A calculation may also rest on runs that weren't added for it."]}}